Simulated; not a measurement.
{"material": "amorphous SiO₂/largely crystalline HfO₂ with an oxide layer of B", "family": "dipole layers between amorphous silica and largely crystalline hafnia", "design": {"dopant": "B", "codopant": null, "share": 50}, "added_cations_1e14_per_cm2": {"B": 7.26}, "method": "Learned potentials made this structure. NEP89 quenched the two films, and PET-MAD relaxed them, and then, with every mass set to 25 u, melted the middle of the stack at 5000 K, held it at 3200 K for 4.5 ps, cooled it to 1400 K in 9 ps and then to 100 K, and relaxed it. r²SCAN at 500 eV (PAW, Γ point, dipole correction) then relaxed it for up to 12 steps, towards 0.12 eV/Å. Atoms tagged 0 stayed where the potentials put them, and those tagged 2 moved as one body. A threshold shift is the vacuum step of a blank, which is the same stack with a layer of HfO₂, less this stack's.", "check_against_measurements": "This method missed its check: for six elements, differences between mean shifts were 0.32 V off, where 0.25 was allowed and predicting no change gives 0.44. That supports a large change's direction, and not its size. The other quantities are unchecked. No measured shift was compared for B.", "limits": "There is no silicon channel, gate metal or fixed charge, and the layer was put at the interface by hand. The potentials have no explicit long-range electrostatics. PET-MAD's energies favour large dipoles more than r²SCAN's do, so it probably exaggerates differences between layers. The slab's free faces can set its gap.", "note": "This is one small glass. Its step scatters by about 0.8 V from glass to glass, so only the mean of many is a prediction. A state's shares are as the DFT code divides it among the atoms, and another division would give other shares.", "caution": "Some of these results are doubtful; see the notes after them.", "zero_of_the_shifts": "The blank only adds HfO₂ to HfO₂, which should shift nothing, yet its vacuum step lies 0.26 ± 0.05 V from that of the stack with no layer, for an unknown cause. So the zero of these shifts is unsure by about that much, and those from the blank were mostly more negative than the measured ones. This layer's mean shift is negative from the blank and positive from the stack with no layer, so the calculation doesn't show which way it moves a threshold.", "threshold_shift_of_all_cells_V": {"mean": -0.07, "standard_error": 0.08, "cells": 127, "mean_from_the_stack_with_no_layer": 0.189}, "r2SCAN": {"vacuum_step_hafnia_less_silica_eV": -1.037, "slab_gap_eV": 4.47, "highest_filled_state_shares": {"O": 0.94, "Si": 0.0, "Hf": 0.04, "B": 0.02}, "lowest_empty_state_shares": {"O": 0.4, "Si": 0.0, "Hf": 0.6, "B": 0.0}, "threshold_shift_V": -0.607, "largest_force_left_eV_per_angstrom": 0.617, "dopants": {"B": {"effective_coordination_number": 2.98, "oxygen_bond_angstrom": 1.37, "share_of_its_oxygens_on_Si": 0.47, "share_of_its_oxygens_on_Hf": 0.26}}, "Si_O_Si_bridges": 43, "oxygens_on_one_Si": 10, "O_O_bonds": 0}, "structure_from_the_learned_potentials": {"cell_angstrom": [10.5, 10.5, 29.0], "elements": "O O O O O O Si Si Si O O O Si O Si Si Si Si O O O O O Si O O O Si O O Si O O O Si O O O Si O O Si O O O O O Si Si O Si O O O O O Si O O Si O Si O Si Si Si O O Si O O O O Hf Hf O Hf Hf O O Hf O O O Hf O O O O O O O Hf O Hf O O O O O Hf Hf O O O Hf Hf Hf O Hf O Hf O O O Hf O Hf O O O O O Hf O O O O O Hf O O Hf O Hf O O O Hf O O Hf Hf O O B B O O B O O O B O B B O O O B O B O", "tags": "11001100000011010001100001110101101101101100000100001011100001010101011112222112122221212122212121222122211211112112121221211112221211111111221211111111111111111111", "positions_angstrom": [[2.012, 4.598, 13.29], [3.096, 5.298, 10.857], [2.245, 6.961, 6.221], [9.739, 0.756, 5.434], [0.399, 1.358, 11.129], [6.956, 10.114, 10.517], [4.377, 3.445, 7.002], [8.325, 4.834, 6.782], [2.793, 5.748, 7.149], [3.972, 4.904, 6.37], [1.731, 2.239, 9.072], [9.006, 8.667, 5.762], [4.503, 7.682, 12.785], [3.35, 8.543, 13.549], [6.05, 4.673, 9.01], [7.833, 0.178, 11.772], [5.438, 9.182, 6.838], [8.047, 7.608, 6.559], [8.058, 1.578, 7.205], [2.892, 2.285, 11.393], [4.132, 7.582, 11.172], [2.16, 9.079, 7.971], [0.265, 2.458, 7.011], [9.608, 6.411, 8.793], [4.755, 3.789, 8.562], [9.276, 6.118, 10.345], [1.952, 5.04, 15.928], [0.334, 10.282, 11.443], [3.973, 8.956, 6.163], [0.78, 6.332, 11.63], [6.451, 1.424, 7.082], [7.954, 1.79, 11.574], [2.301, 2.513, 14.973], [10.213, 9.863, 7.641], [1.774, 5.046, 11.763], [0.909, 3.886, 11.011], [1.187, 9.284, 5.564], [5.516, 5.988, 9.752], [4.207, 1.407, 11.659], [9.506, 5.06, 7.895], [9.337, 5.559, 12.659], [2.544, 4.118, 14.752], [5.422, 9.258, 8.481], [1.712, 4.614, 7.621], [3.032, 2.526, 6.888], [6.487, 8.022, 6.432], [5.645, 2.652, 6.37], [3.959, 6.399, 10.021], [9.346, 2.083, 6.345], [3.34, 6.514, 8.461], [2.411, 8.58, 6.435], [6.914, 4.845, 7.629], [5.925, 8.405, 13.046], [8.411, 7.38, 8.168], [0.685, 9.442, 10.114], [9.293, 9.976, 11.812], [1.479, 2.427, 10.641], [0.404, 7.352, 8.564], [8.251, 6.157, 5.845], [1.647, 2.975, 7.643], [6.047, 0.08, 6.279], [2.739, 10.051, 13.54], [5.942, 1.275, 8.615], [6.917, 3.034, 11.477], [10.173, 9.781, 6.02], [5.703, 10.457, 9.537], [8.738, 3.546, 5.861], [4.436, 0.335, 10.463], [0.667, 8.96, 8.585], [6.924, 3.767, 10.037], [1.388, 9.983, 12.635], [3.907, 0.533, 12.979], [4.162, 4.259, 14.74], [1.977, 4.425, 22.034], [8.974, 4.419, 22.04], [0.225, 0.283, 21.742], [0.23, 7.008, 23.135], [7.241, 8.195, 19.142], [9.006, 1.679, 19.565], [7.228, 5.534, 21.755], [9.09, 0.266, 17.952], [7.228, 0.285, 21.749], [5.479, 5.865, 23.566], [0.209, 3.005, 21.551], [3.726, 1.755, 23.135], [8.88, 6.936, 19.688], [1.975, 0.615, 23.552], [3.775, 4.504, 17.97], [5.474, 3.053, 23.519], [1.939, 9.403, 19.943], [1.985, 8.308, 23.498], [3.744, 8.257, 21.546], [0.221, 1.757, 23.134], [0.053, 6.577, 17.868], [3.735, 7.01, 23.134], [0.073, 4.084, 17.894], [8.981, 8.306, 23.512], [5.488, 4.127, 19.946], [1.981, 5.868, 23.558], [1.968, 3.055, 23.501], [5.48, 9.67, 22.03], [0.175, 8.037, 19.35], [8.977, 0.61, 23.56], [3.73, 0.285, 21.74], [5.485, 8.307, 23.51], [7.119, 2.428, 19.494], [5.255, 0.195, 17.753], [5.48, 4.419, 22.043], [5.511, 9.374, 19.859], [3.616, 3.074, 19.473], [1.873, 4.248, 19.818], [5.687, 5.212, 18.242], [5.472, 0.61, 23.558], [2.111, 1.692, 19.588], [2.212, 6.959, 19.042], [7.224, 1.756, 23.142], [9.067, 4.196, 19.978], [8.976, 9.669, 22.033], [2.444, 0.129, 15.039], [8.983, 5.863, 23.564], [3.734, 3.006, 21.554], [0.331, 9.412, 17.9], [3.732, 5.532, 21.75], [1.887, 0.172, 18.247], [5.982, 0.973, 16.119], [7.264, 3.869, 18.091], [6.038, 8.808, 17.26], [8.968, 3.053, 23.518], [7.222, 3.003, 21.557], [1.978, 9.674, 22.026], [8.97, 9.408, 19.773], [0.226, 5.531, 21.749], [3.76, 8.188, 19.478], [5.07, 1.761, 19.084], [0.212, 2.771, 19.409], [0.309, 1.408, 17.844], [3.569, 9.485, 17.946], [7.106, 0.561, 18.579], [1.696, 5.321, 17.874], [5.29, 6.856, 19.29], [0.224, 8.256, 21.549], [7.232, 7.01, 23.141], [8.946, 5.389, 18.38], [7.234, 8.254, 21.552], [7.275, 6.436, 17.818], [7.122, 1.74, 15.954], [9.941, 6.007, 11.53], [8.34, 1.324, 16.373], [5.45, 2.428, 11.839], [7.159, 8.863, 16.448], [8.29, 8.91, 17.237], [8.395, 4.623, 14.579], [4.594, 6.215, 13.484], [8.38, 4.788, 13.221], [3.114, 1.346, 16.95], [6.722, 9.207, 13.823], [2.658, 1.374, 15.644], [7.201, 10.352, 13.235], [6.844, 2.999, 15.424], [7.118, 8.865, 15.089], [4.983, 5.276, 14.405], [6.208, 5.291, 15.059], [7.146, 4.24, 15.046], [7.354, 4.17, 12.54]]}, "structure_after_r2SCAN": {"cell_angstrom": [10.5, 10.5, 29.0], "elements": "O O O O O O Si Si Si O O O Si O Si Si Si Si O O O O O Si O O O Si O O Si O O O Si O O O Si O O Si O O O O O Si Si O Si O O O O O Si O O Si O Si O Si Si Si O O Si O O O O Hf Hf O Hf Hf O O Hf O O O Hf O O O O O O O Hf O Hf O O O O O Hf Hf O O O Hf Hf Hf O Hf O Hf O O O Hf O Hf O O O O O Hf O O O O O Hf O O Hf O Hf O O O Hf O O Hf Hf O O B B O O B O O O B O B B O O O B O B O", "tags": "11001100000011010001100001110101101101101100000100001011100001010101011112222112122221212122212121222122211211112112121221211112221211111111221211111111111111111111", "positions_angstrom": [[2.258, 4.676, 13.181], [3.103, 5.191, 10.738], [2.245, 6.961, 6.221], [9.739, 0.756, 5.434], [0.324, 1.382, 11.055], [7.041, 10.11, 10.392], [4.377, 3.445, 7.002], [8.325, 4.834, 6.782], [2.793, 5.748, 7.149], [3.972, 4.904, 6.37], [1.731, 2.239, 9.072], [9.006, 8.667, 5.762], [4.284, 7.796, 12.583], [3.265, 8.673, 13.499], [6.05, 4.673, 9.01], [7.828, 0.177, 11.693], [5.438, 9.182, 6.838], [8.047, 7.608, 6.559], [8.058, 1.578, 7.205], [2.862, 2.248, 11.367], [3.813, 7.6, 11.029], [2.16, 9.079, 7.971], [0.265, 2.458, 7.011], [9.608, 6.411, 8.793], [4.755, 3.789, 8.562], [9.294, 6.105, 10.359], [1.259, 5.218, 15.549], [0.291, 10.317, 11.4], [3.973, 8.956, 6.163], [0.806, 6.321, 11.612], [6.451, 1.424, 7.082], [7.951, 1.784, 11.528], [2.362, 2.78, 14.895], [10.213, 9.863, 7.641], [1.811, 5.048, 11.693], [0.893, 3.875, 11.041], [1.187, 9.284, 5.564], [5.502, 5.97, 9.793], [4.218, 1.438, 11.629], [9.506, 5.06, 7.895], [9.407, 5.498, 12.704], [2.364, 4.407, 14.76], [5.422, 9.258, 8.481], [1.712, 4.614, 7.621], [3.032, 2.526, 6.888], [6.487, 8.022, 6.432], [5.645, 2.652, 6.37], [3.922, 6.359, 9.976], [9.346, 2.083, 6.345], [3.34, 6.514, 8.461], [2.411, 8.58, 6.435], [6.914, 4.845, 7.629], [5.7, 8.545, 12.473], [8.411, 7.38, 8.168], [0.671, 9.441, 10.109], [9.275, 9.974, 11.814], [1.452, 2.426, 10.63], [0.404, 7.352, 8.564], [8.251, 6.157, 5.845], [1.647, 2.975, 7.643], [6.047, 0.08, 6.279], [2.686, 10.194, 13.489], [5.942, 1.275, 8.615], [6.929, 3.025, 11.378], [10.173, 9.781, 6.02], [5.722, 10.452, 9.52], [8.738, 3.546, 5.861], [4.486, 0.317, 10.49], [0.667, 8.96, 8.585], [6.956, 3.702, 9.921], [1.353, 10.09, 12.586], [3.916, 0.614, 12.98], [3.904, 4.971, 15.209], [0.995, 4.312, 21.484], [7.992, 4.306, 21.49], [-0.757, 0.171, 21.193], [-0.752, 6.896, 22.586], [6.278, 8.037, 18.661], [8.115, 1.552, 19.05], [6.246, 5.421, 21.206], [8.197, 0.156, 17.473], [6.246, 0.172, 21.2], [4.497, 5.752, 23.017], [-0.773, 2.892, 21.002], [2.744, 1.643, 22.585], [7.899, 6.789, 19.178], [0.993, 0.503, 23.003], [2.738, 4.311, 17.498], [4.492, 2.94, 22.97], [0.955, 9.303, 19.407], [1.003, 8.196, 22.949], [2.762, 8.145, 20.997], [-0.761, 1.644, 22.585], [-0.934, 6.48, 17.361], [2.753, 6.898, 22.585], [-0.871, 3.995, 17.377], [7.999, 8.193, 22.963], [4.544, 4.051, 19.352], [0.999, 5.756, 23.009], [0.986, 2.942, 22.952], [4.498, 9.557, 21.481], [-0.819, 7.929, 18.824], [7.995, 0.498, 23.01], [2.747, 0.172, 21.191], [4.503, 8.194, 22.96], [6.233, 2.39, 18.972], [4.382, 0.133, 17.409], [4.498, 4.307, 21.493], [4.551, 9.254, 19.313], [2.679, 2.844, 18.9], [0.918, 4.11, 19.306], [4.667, 5.059, 17.586], [4.489, 0.497, 23.008], [1.101, 1.547, 19.17], [1.19, 6.872, 18.609], [6.242, 1.644, 22.592], [7.999, 4.04, 19.402], [7.994, 9.557, 21.483], [2.256, 0.359, 14.921], [8.001, 5.75, 23.014], [2.752, 2.893, 21.004], [-0.591, 9.312, 17.38], [2.75, 5.42, 21.2], [0.956, 0.061, 17.791], [5.053, 1.133, 15.793], [6.283, 3.743, 17.443], [5.137, 8.791, 16.75], [7.985, 2.941, 22.968], [6.24, 2.89, 21.007], [0.996, 9.561, 21.477], [8.02, 9.284, 19.278], [-0.756, 5.418, 21.2], [2.79, 8.069, 18.941], [4.25, 1.598, 18.867], [-0.719, 2.661, 18.877], [-0.572, 1.317, 17.296], [2.637, 9.42, 17.443], [6.235, 0.485, 18.092], [0.733, 5.248, 17.472], [4.222, 6.731, 18.611], [-0.758, 8.143, 21.0], [6.25, 6.897, 22.592], [7.957, 5.28, 17.824], [6.252, 8.142, 21.002], [6.278, 6.331, 17.313], [6.29, 1.657, 15.463], [9.967, 5.973, 11.545], [7.456, 1.093, 15.854], [5.441, 2.484, 11.754], [6.309, 8.764, 16.046], [7.398, 8.738, 16.872], [8.233, 4.339, 14.459], [4.43, 6.368, 13.33], [8.394, 4.704, 13.144], [2.471, 1.496, 16.937], [6.381, 9.216, 13.445], [2.415, 1.596, 15.549], [7.072, 10.331, 13.083], [6.279, 2.86, 14.719], [6.359, 8.728, 14.697], [4.831, 5.538, 14.316], [6.137, 5.231, 14.52], [6.866, 4.054, 14.599], [7.409, 4.237, 12.311]]}, "notes_on_the_results": {"known_limit": "The melt's height was fixed by an assumed volume for each oxide, mostly near its crystal's, so the added thickness largely repeats that input, and says little about which volumes suit a glass. Also, the blank's own HfO₂ opens about two Si–O–Si bridges a cell, and leaves about four more oxygens on one Si, so a gain in bridges against the blank needn't mean that a layer makes any. "}, "run_times": ["melt and quench of 2 cells with the learned potential PET-MAD, 64 runs (164 atoms): 2,351 to 4,803 s each on 4 vCPUs (AMD EPYC, Intel Xeon).", "r²SCAN relaxation, 128 runs (164 atoms): 96 to 655 s each on 16 vCPUs (AMD EPYC, Intel Xeon).", "HSE06 single point, 4 runs (164 atoms): 414 to 902 s each on 16 vCPUs (AMD EPYC, Intel Xeon)."]}